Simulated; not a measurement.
{"stack_from_the_bottom_up": "Rh(111) | Ir(111)", "subject": "The electrical resistance and the adhesion of a clean, sharp join of two conductors, as at the floor of a via in a chip's wiring.", "series": ["Joins of Rh(111) and Ir(111) (what changes is the share of the two first planes' atoms that have changed places)", "Sharp joins of Ir and Rh (what changes is their faces or their orientation, and with those the strains of the match)", "Sharp joins with Rh(111) (what changes is the other conductor, and with it the match of the lattices)", "Sharp joins with Ir(111) (what changes is the other conductor, and with it the match of the lattices)"], "method": {"structure": "Plane-wave PAW r²SCAN in our DFT code, at 0 K, with a smooth cutoff centred on 570 eV and no spin–orbit coupling. The slab has 40 atoms and 25 Å², with vacuum beyond it and a dipole correction. Its crystals share one plane lattice, at which each bulk was relaxed along the normal. Each lead's outer planes keep that bulk's spacing, and the upper ones move as one block. The rest was relaxed with 28 k-points in the plane and 0.2 eV of Gaussian smearing, without spin.", "search": "The learned potentials PET-MAD-XS and PET-MAD proposed forms, in 450 relaxations and short anneals. Those varied each crystal's translation and twin, and the number of each lead's atoms at its face (by whole formula units), which come from or go to its bulk. 2 of 2 independent searches ended within 0.01 J/m² of PET-MAD's lowest. r²SCAN relaxed 6 forms, and the lowest that kept both leads' crystals whole is given, whose start PET-MAD had put 0.03 J/m² over its own. The faces, their terminations and orientation, and the repeat were chosen, and not searched. The interfaces were kept sharp, so mixing and reaction weren't tried.", "resistance": "Landauer transmission at zero bias between two semi-infinite perfect crystals, from plane-wave PAW DFT in our DFT code, in r²SCAN, PBEsol, LAK (the meta-GGA of Lebeda, Aschebrock and Kümmel) and PBEsol+SOC (with spin–orbit coupling), all on one structure. The junction's potential comes from a slab of 80 atoms, with about 15 Å or more of each crystal, k-points that span 38 Å or more, a Gaussian smearing of 0.1 eV and no search for lower electronic states. Each crystal's potential comes from a bulk run of its own. The plane waves fade out smoothly around 570 eV in r²SCAN, 360 eV in PBEsol, 570 eV in LAK and 360 eV in PBEsol+SOC. The conductance per area, G, is averaged over the electrons' energies at 300 K, with the atoms at rest, and is summed over 1,968 inequivalent k-points in r²SCAN, which the program refined. With G₁ and G₂ the perfect crystals' ballistic conductances, the specific resistance is 1/G − (1/G₁ + 1/G₂)/2, a formula that takes the arriving electrons' directions to be randomised. 1 fΩ m² is 10⁻¹⁵ Ω m².", "adhesion": "The work of adhesion parts two materials. A bare lead is left with a perfect, pure face, for which any atoms come from or go to its bulk. Each half keeps the stack's plane lattice, and was shaken and relaxed by r²SCAN, with no search for reconstructions. The energies are single points with 66 k-points and 0.15 eV of smearing, extrapolated to none, each with a search for lower electronic states, which tries other magnetic orders in r²SCAN only. PBEsol and RPBE use r²SCAN's structures, scaled evenly to their own mean volume of the two leads."}, "checks_and_errors": {"resistance": "This method missed its lab check. On sharp joins of 27 pairs of elemental metals, the main method differed from the resistances measured in cold, mostly sputtered multilayers by a factor of 1.8 on average, with 16 too high, and several off by over threefold. A magnet counted by a quarter of the sum of its two spins' resistances. Without the 4 pairs that mix most in those samples the mean factor was 1.6. Where two pairs' measurements differ by over 75%, it ordered them rightly 83% of the time. Through a layer of h-BN it was many orders of magnitude under the one measurement, whose transferred sheet may not have been in clean contact. We found no usable measurement for a conducting liner, a residue or a compound's join. As a second code, SIESTA with TBtrans repeated 88 of our smaller junctions in PBEsol, on the same structures and by the same formula. Of those, 53 had a liner or residue, and 81 were drawn at random. It gave no result on 2 more. It hadn't finished 2 more. Our DFT code's whole resistance differed from SIESTA's by a median 1.9%, and by at most 17%.", "adhesion": "Works of adhesion missed our lab check, on 12 similar pairs, nearly all with Cu. Clean cells at 0 K differed from the measurements, most of which were made hot, by 99% of their size on average (10 too high).", "our_tests_of_these_stacks": "In 12 stacks, longer leads with refined k-points moved the resistance by under 4%, but by 9% through graphene. In eight, denser k-points moved the work by under 1%. Relaxing 4 Å more of each lead moved the work by up to 3%, and the resistance by up to 4% in six joins and by 5, 9 and 21% through three crystalline films. In 12 joins drawn at random, a search of twice the effort from another seed found a form over 0.01 J/m² lower once, by 0.02 J/m². Another orientation can change both values far more.", "limits": "A real join is often rough, mixed or contaminated. A small repeat has no widely spaced misfit dislocations, and fixes the crystals' orientation and strain."}, "layers_in_r²SCAN": {"lower Rh": {"crystal": "fcc", "surface_cells": 4, "principal_strains_in_the_plane_percent": [0.6, 0.6], "strain_along_the_normal_percent": -0.3}, "upper Ir": {"crystal": "fcc", "surface_cells": 4, "principal_strains_in_the_plane_percent": [-0.6, -0.6], "strain_along_the_normal_percent": 0.3, "least_angle_between_its_closest_rows_and_those_of_the_crystal_below_deg": 0}, "atoms_added_to_the_lower_and_the_upper_lead's_perfect_face": [0, 0]}, "resistance": {"by_method": {"r²SCAN": {"specific_resistance_fOhm_m2": 0.0653, "conductance_per_fOhm_m2": 1.803, "perfect_crystal's_ballistic_conductance_per_fOhm_m2": {"lower Rh": 2.19, "upper Ir": 1.91}, "percent_of_channels_reflected": {"lower Rh": 17.8, "upper Ir": 5.79}, "percent_that_must_reflect_for_want_of_a_channel_at_the_same_wavevector_of_this_cell": {"lower Rh": 13.0, "upper Ir": 0.0}, "program's_estimate_of_the_k_sum's_error_in_the_conductance_percent": 0.4}, "PBEsol": {"specific_resistance_fOhm_m2": 0.0583, "conductance_per_fOhm_m2": 1.83, "perfect_crystal's_ballistic_conductance_per_fOhm_m2": {"lower Rh": 2.18, "upper Ir": 1.94}, "percent_of_channels_reflected": {"lower Rh": 15.9, "upper Ir": 5.41}, "percent_that_must_reflect_for_want_of_a_channel_at_the_same_wavevector_of_this_cell": {"lower Rh": 11.0, "upper Ir": 0.0}, "program's_estimate_of_the_k_sum's_error_in_the_conductance_percent": 0.2}, "LAK": {"specific_resistance_fOhm_m2": 0.0795, "conductance_per_fOhm_m2": 1.743, "perfect_crystal's_ballistic_conductance_per_fOhm_m2": {"lower Rh": 2.21, "upper Ir": 1.86}, "percent_of_channels_reflected": {"lower Rh": 21.2, "upper Ir": 6.49}, "percent_that_must_reflect_for_want_of_a_channel_at_the_same_wavevector_of_this_cell": {"lower Rh": 16.0, "upper Ir": 0.0}, "change_in_the_resistance_on_every_other_k_point_percent": 3.6}, "PBEsol+SOC": {"specific_resistance_fOhm_m2": 0.0755, "conductance_per_fOhm_m2": 1.717, "perfect_crystal's_ballistic_conductance_per_fOhm_m2": {"lower Rh": 2.13, "upper Ir": 1.84}, "percent_of_channels_reflected": {"lower Rh": 19.4, "upper Ir": 6.5}, "percent_that_must_reflect_for_want_of_a_channel_at_the_same_wavevector_of_this_cell": {"lower Rh": 14.0, "upper Ir": 0.0}, "program's_estimate_of_the_k_sum's_error_in_the_conductance_percent": 0.2}}, "range_across_methods_as_percent_of_their_mean": 30.3, "what_it_adds_to_a_via_of_10_by_10_nm_in_r²SCAN_ohm": 0.653, "specific_resistance_if_the_join_scattered_every_electron_at_random_from_r²SCAN's_leads_fOhm_m2": 0.489}, "adhesion": {"lower Rh | upper Ir": {"work_of_adhesion_J_m2": {"r²SCAN": 4.81, "PBEsol": 5.18, "RPBE": 3.96}, "work_functions_of_the_parted_faces_in_r²SCAN_eV": {"lower half": 5.12, "upper half": 5.58}}}, "with_copper_for_comparison": {"Cu(111) | Rh(111)": {"specific_resistance_fOhm_m2": {"r²SCAN": 0.422, "PBEsol": 0.427, "LAK": 0.418}, "work_of_adhesion_J_m2": {"r²SCAN": 3.27, "PBEsol": 3.48, "RPBE": 2.46}}, "Cu(111) | Ir(111)": {"specific_resistance_fOhm_m2": {"r²SCAN": 0.486, "PBEsol": 0.488, "LAK": 0.503, "PBEsol+SOC": 0.496}, "work_of_adhesion_J_m2": {"r²SCAN": 3.39, "PBEsol": 3.57, "RPBE": 2.62}}}, "bonds_and_charges_in_r²SCAN": {"lower Rh | upper Ir": {"spacing_of_the_two_first_layers_A": 2.21, "their_ranges_of_heights_A": [0.0, 0.0], "pairs_of_the_two_materials": {"Rh-Ir": {"shortest_A": 2.7, "within_3.4_A": {"per_nm2": 47.4, "mean_A": 2.7}}}, "atoms_at_the_interface": {"lower Rh": {"Rh": {"atoms": 4, "mean_bader_charge_e": 0.04, "mean_hirshfeld_moment_muB": 0.01}}, "upper Ir": {"Ir": {"atoms": 4, "mean_bader_charge_e": -0.04, "mean_hirshfeld_moment_muB": 0.01}}}}, "the leads' deeper relaxed planes": {"lower Rh": {"Rh": {"atoms": 8, "mean_bader_charge_e": 0.0, "mean_hirshfeld_moment_muB": -0.06}}, "upper Ir": {"Ir": {"atoms": 8, "mean_bader_charge_e": 0.0, "mean_hirshfeld_moment_muB": 0.0}}}, "net_bader_charge_e_per_nm2": {"lower Rh": 0.5, "upper Ir": -0.5}}, "notes": ["r²SCAN found moments of up to 0.4 μB in the stack and 0.5 μB in the lower half, counting the slab's far faces. The other methods' single points lost them, so those moments may be an artefact of r²SCAN."], "structure": {"about": "The relaxed slab. Its first 8 atoms and its next 8 are perfect crystal, which the lower and the upper lead continue.", "cell_A": [[5.4064, 0.0, 0.0], [-2.7032, 4.682, 0.0], [0.0, 0.0, 33.0]], "atoms_A": [["Rh", 0.0, 3.121, 8.687], ["Rh", 1.352, 0.78, 8.687], ["Rh", 2.703, 3.121, 8.687], ["Rh", 4.055, 0.78, 8.687], ["Rh", -1.352, 3.902, 6.5], ["Rh", 0.0, 1.561, 6.5], ["Rh", 1.352, 3.902, 6.5], ["Rh", 2.703, 1.561, 6.5], ["Ir", 2.706, -0.001, 24.114], ["Ir", 0.003, -0.001, 24.114], ["Ir", -1.349, 2.34, 24.114], ["Ir", 1.355, 2.34, 24.114], ["Ir", -1.349, 3.901, 26.341], ["Ir", 1.355, 3.901, 26.341], ["Ir", 2.706, 1.56, 26.341], ["Ir", 0.003, 1.56, 26.341], ["Rh", 4.057, 0.78, 15.247], ["Rh", 2.706, 3.121, 15.247], ["Rh", 1.354, 0.78, 15.247], ["Rh", 0.003, 3.121, 15.247], ["Rh", 2.705, 1.561, 13.05], ["Rh", 1.353, 3.902, 13.05], ["Rh", 0.002, 1.561, 13.05], ["Rh", -1.35, 3.902, 13.05], ["Rh", 1.356, 2.342, 10.849], ["Rh", 2.708, 0.001, 10.849], ["Rh", -1.347, 2.342, 10.849], ["Rh", 0.005, 0.001, 10.849], ["Ir", 1.355, 2.342, 17.453], ["Ir", -1.349, 2.342, 17.453], ["Ir", 0.003, 0.001, 17.453], ["Ir", 2.706, 0.001, 17.453], ["Ir", 0.001, 1.561, 19.673], ["Ir", 2.704, 1.561, 19.673], ["Ir", 1.353, 3.902, 19.673], ["Ir", -1.35, 3.902, 19.673], ["Ir", 4.057, 0.78, 21.908], ["Ir", 1.354, 0.78, 21.908], ["Ir", 0.002, 3.121, 21.908], ["Ir", 2.705, 3.121, 21.908]]}, "run_times": ["r²SCAN relaxation of a bulk crystal, in our DFT code, 2 runs (1 atoms): 6 to 7 s each on 8 vCPUs (AMD EPYC).", "r²SCAN relaxation of the bulk crystals on their common plane lattice, in our DFT code (1 atoms): 25 s on 8 vCPUs (AMD EPYC).", "search for the stack's forms with the learned potentials PET-MAD-XS and PET-MAD, 2 runs (40 atoms): 209 to 312 s each on 16 vCPUs (AMD EPYC).", "r²SCAN relaxation of the stack, in our DFT code, 4 runs (40 atoms): 170 to 286 s each on 16 vCPUs (AMD EPYC).", "r²SCAN relaxation of the stack, in our DFT code, 2 runs (40 atoms): 210 to 296 s each on 8 vCPUs (AMD EPYC).", "r²SCAN single point, in our DFT code (40 atoms): 47 s on one H200.", "r²SCAN relaxation of one of the parted halves, in our DFT code, 2 runs (20 atoms): 47 to 50 s each on 8 vCPUs (AMD EPYC).", "r²SCAN single point, in our DFT code, 2 runs (20 atoms): 483 to 737 s each on 8 vCPUs (AMD EPYC).", "PBEsol relaxation of a bulk crystal, in our DFT code (1 atoms): 8 s on 16 vCPUs (AMD EPYC).", "PBEsol relaxation of a bulk crystal, in our DFT code (1 atoms): 5 s on 8 vCPUs (AMD EPYC).", "PBEsol single point, in our DFT code, 2 runs (20 atoms): 111 to 150 s each on 16 vCPUs (AMD EPYC).", "RPBE relaxation of a bulk crystal, in our DFT code (1 atoms): 7 s on 16 vCPUs (AMD EPYC).", "RPBE relaxation of a bulk crystal, in our DFT code (1 atoms): 5 s on 8 vCPUs (AMD EPYC).", "RPBE single point, in our DFT code, 2 runs (20 atoms): 136 to 138 s each on 16 vCPUs (AMD EPYC).", "PBEsol single point, in our DFT code (40 atoms): 16 s on one H100.", "RPBE single point, in our DFT code (40 atoms): 21 s on one H200.", "r²SCAN transmission in our DFT code, 2 runs (80 atoms): 45 to 149 s each on one H200.", "PBEsol transmission in our DFT code, 2 runs (80 atoms): 35 to 199 s each on one H200.", "LAK transmission in our DFT code (80 atoms): 38 s on one H200.", "PBEsol+SOC transmission in our DFT code (80 atoms): 127 s on one H200.", "PBEsol+SOC transmission in our DFT code (80 atoms): 1,254 s on one H100."]}